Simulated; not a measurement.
{"formula": "Ba2Sr4As3F2", "space_group": "I4/mmm", "property": "orbital make-up of the electronic states", "method": {"name": "r²SCAN+rVV10, with Löwdin's projections of the states", "program": "our DFT code", "known_error": "In our tests on 61 crystals, our DFT code and VASP agreed within 0.05 eV on a centre and 1 point on a share nine times in ten, but another choice of orbitals often changes a share by 10 to 60% of itself, and typically moves a centre by 0.1 eV, or by 0.3 for an early metal's d and 0.7 for a metal's p."}, "notes": ["Our DFT code projects the states on free atoms' orbitals, made orthogonal by Löwdin's method, and our own script averages over energy, so counts and shares are approximate.", "A shell's centre is the mean energy of the middle 80% of its filled states, over all its element's atoms, and its marks are the means around their 10% and 90% points. Its count includes its share of the bonds, so a formally empty shell has one too.", "What a shell has below the lowest energy that is counted, as in the 2s bands of N, O and F, is left out, so its count can be short.", "Energies are from the Fermi level, and states are counted down to −12 eV, or −17 for Ba 5p and As 4s. A shell may have gaps between its marks, so its centre is a mean and needn't be a level. Weight in a distant band can pull a mark far out, and the centre too.", "Densities of states are of both spins, and are converged to about 5%, except beside narrow peaks and in dips. Those at the Fermi level are averaged over about 0.1 eV, so beside a steep edge they take in its tail.", "The rest of the states lies in shells that aren't named, such as most elements' outer s, or in no orbital, as between the atoms. Most metals' empty p shells aren't projected on, so their neighbours' counts and shares take in part of that weight.", "The empty d shells of Ba and Sr are projected on for the shares, and not for the counts.", "The d shells of Ba and Sr are wide enough to take in part of the neighbours' states, so their weight at the Fermi level can be too high.", "These states are calculated without spin–orbit coupling, which would split Ba 5p."], "structure": {"cell": {"a": 4.94, "c": 25.395}, "sites": [["Ba", "4e", 0, 0, 0.2958], ["Sr", "8g", 0, 0.5, 0.0785], ["As", "2a", 0, 0, 0], ["As", "4e", 0, 0, 0.1656], ["F", "4e", 0, 0, 0.4047]], "relaxed_in": "r²SCAN+rVV10", "starting_structure": "a calculated one from the Alexandria database"}, "values": {"filled_shells": {"Ba 5p": {"electrons_per_atom": 6.0, "centre_eV": -15.05, "lower_mark_eV": -15.3, "upper_mark_eV": -14.9}, "As 4s": {"electrons_per_atom": 1.8, "centre_eV": -10.83, "lower_mark_eV": -11.2, "upper_mark_eV": -10.6}, "As 4p": {"electrons_per_atom": 4.9, "centre_eV": -2.84, "lower_mark_eV": -3.7, "upper_mark_eV": -2.2}, "F 2p": {"electrons_per_atom": 5.7, "centre_eV": -8.78, "lower_mark_eV": -9.2, "upper_mark_eV": -8.5}}, "states_at_the_fermi_level_per_eV_per_atom": 0.25, "mean_states_per_eV_per_atom_in_ranges_from_the_fermi_level": {"−1.5 to 0 eV": 0.061, "−0.3 to 0 eV": 0.19, "0 to 0.3 eV": 0.72, "0 to 1.5 eV": 0.68}, "shares_at_the_fermi_level_percent": {"Sr 4d": 46, "Ba 5d": 36, "As 4p": 5, "F 2p": 1, "the rest": 10}, "states_at_the_fermi_level_per_eV_per_atom_of_its_element": {"Ba 5d": 0.5, "Sr 4d": 0.32, "As 4s": 0.005, "As 4p": 0.049, "F 2p": 0.02}}, "ground_state": {"method": "r²SCAN+rVV10", "program": "our DFT code", "energy_above_hull_meV_per_atom": 50, "magnetic_order": "none"}, "notes_on_the_results": {"notes": ["Within 1.5 eV of the Fermi level the density of states, per eV and atom and averaged over about 0.1 eV, is highest (0.97) at +1.20 eV. Unaveraged, it is under 0.002, as in a gap or a very light band, from about −1.78 to −0.78 eV."]}, "run_times": {"this_property": ["Our DFT code, r²SCAN+rVV10 single point with density of states, 2 runs (11 atoms, 8×8×8 k-mesh, 14×14×14 k-mesh for the density of states): 41 to 55 s each on 16 vCPUs (AMD EPYC).", "Of these, the runs added for the analysis of the shells (methods run: r²SCAN+rVV10) used 11 vCPU-minutes.", "Of these, the runs added for the analysis of the Fermi level (methods run: r²SCAN+rVV10) used 15 vCPU-minutes.", "A calculation may also rest on runs that weren't added for it."]}}